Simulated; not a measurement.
{"material": "amorphous Al₀.₇La₀.₃O₁.₅ on GaN", "family": "amorphous insulators on GaN and silicon carbide", "design": {"channel": "GaN", "host": "Al", "guest": "La", "share": 0.3, "nitrogen": 0}, "what": "band alignment of amorphous Al₀.₇La₀.₃O₁.₅ on GaN(0001)", "method": "The line-up is the mean of 10 stacks in r²SCAN, and the insulator's edges are the median of 6 vibrating cells in dielectric-dependent PBE0. All were quenched with the learned potential PET-MAD. The channel's edges are HSE06's, with spin–orbit coupling. The code is our DFT code, but for the channel's lattice and spin–orbit shift and the permittivity, which are VASP's. The interfaces are abrupt, with no interlayer. A stack has a gap if r²SCAN gives it over 0.3 eV at its one k-point. The others are averaged in, and the barriers are unsound if they are the majority. VASP is version 6.6.1, in our patched build r9 for the channel, and our patched build r10 for the permittivity. Stacks and cells of the glass are tested by their structures, with limits of our own, and those that fail are left out of the means. A stack fails if no chain of bonds leads through its insulator, if it holds a molecule of N₂, or if it partly crystallised. A cell of the glass fails for either of the last two reasons, and also counts as partly crystallised if neighbouring cations' bond-order vectors q₆ overlap by over 0.5 on average. One with a bond between two anions is also run in r²SCAN on 2×2×2 k-points, and fails unless it has a gap of at least 0.5 eV there. Any that fail several tests are counted under only one. The method's own check against measurements was made without these tests. PET-MAD gives forces in two ways, as the gradient of its energy and by a quicker direct prediction, which needn't agree with it. The glass alone was quenched with the gradient. The stacks, and the glasses in the method's own check against measurements, were quenched with the direct forces. On average, the middles of the stacks' films are 99% as dense as the glass. The optical permittivity is from r²SCAN in VASP.", "check_against_measurements": {"summary": "Barriers for holes were compared with 18 photoemission values from three groups, mostly of simple oxides on GaN. A change of insulator within one group's values was 0.63 eV off, against 1.03 eV for predicting no change, but among the metal oxides alone it was hardly better than predicting no change. Barriers for electrons failed the same check (1.6 eV off, no better than no change), and oxynitrides, the interface's own dipole and the other properties are unchecked.", "properties": {"barrier for holes": {"bar": "missed, with an error in a change of 0.63 eV, where 0.5 was allowed and predicting no change gives 1.03", "least_change_taken_as_resolved": "0.65 eV"}}, "failed": {"barrier for electrons": "an error in a change of 1.63 eV, against a bar of 0.50 and 1.60 for predicting no change"}}, "known_limit": "Against 12 measured cases on GaN and SiC, ten of this method's conduction edges were within about 0.8 eV, as often high as low. MgO's was about 3 eV too low, and that of an oxide of Al and Ti 1.5 eV too high. So a change in the barrier for electrons between insulators was no better than predicting none.", "caveats": ["By our own rule, a cell is partly crystallised if its cations' strongest Bragg peak is over half a perfect crystal's. Glassy ones have 0.15 to 0.4 of it, and some lie between.", "The hybrid's gaps of these glasses can miss those of real films by about 2 eV either way. Silica's is 9.9 eV against a measured 8.9 (Afanas'ev and Stesmans, 2000), and MgO's barriers on GaN are 2.3 eV for holes and 0.1 for electrons, against a measured 1.2 and 2.8 (Supardan and colleagues, 2019)."], "against_photoemission": "This very pair wasn't compared. In the check's Al₂O₃ on GaN, the insulator's conduction edge over the channel's valence edge is 0.13 eV above the median of 3 series of measurements (whose values span 0.8 eV), and the barrier for holes is within 0.1 eV of the median of 2 series of measurements (whose values span 0.8 eV). This design may miss by another amount.", "percent_of_stacks_with_a_gap": 100.0, "channel_gap_ev": 3.154, "values": {"electron_barrier_ev": 2.387, "hole_barrier_ev": 0.989, "insulator_gap_ev": 6.53, "density_g_cm3": 4.082, "optical_permittivity": 3.084}, "standard_errors_of_sampling": {"electron_barrier_ev": 0.099, "hole_barrier_ev": 0.1, "insulator_gap_ev": 0.061, "density_g_cm3": 0.031, "optical_permittivity": 0.024}, "tests_of_the_structures": {"stacks": {"calculated": 10, "passed": 10}, "cells_of_the_glass": {"calculated": 6, "passed": 6}}, "definitions": "The barrier for holes is the channel's valence edge less the insulator's, and that for electrons is the insulator's conduction edge less the channel's. By our own rule, the glass's valence edge passes over one filled level for every 20 anions, which in oxides usually puts it 0.2 to 0.7 eV under the highest, and with nitrogen can put it further. Its conduction edge passes over up to as many empty levels that are spread over fewer than ten atoms.", "run_times": ["r²SCAN and HSE06 on the channel's crystal in our DFT code (4 atoms): 11 s on 16 vCPUs (Intel Xeon).", "melt and quench of the insulator on the channel with PET-MAD, 10 runs (292 atoms): 901 to 1,461 s each on 16 vCPUs (AMD EPYC, Intel Xeon).", "r²SCAN relaxation of the stack in our DFT code, 10 runs (382 atoms): 425 to 1,135 s each on 16 vCPUs (AMD EPYC, Intel Xeon).", "melt, quench and vibrations of the glass with PET-MAD, on its energy's gradient, 6 runs (110 atoms): 4,251 to 4,314 s each on 4 vCPUs (AMD EPYC).", "r²SCAN relaxation of the glass in our DFT code, 6 runs (110 atoms): 75 to 379 s each on 16 vCPUs (AMD EPYC, Intel Xeon).", "levels of the glass in our DFT code, once with HSE06 and twice with dielectric-dependent PBE0, 6 runs (110 atoms): 180 to 323 s each on 16 vCPUs (AMD EPYC)."]}